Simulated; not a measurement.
{"formula": "MnSc2Se4", "space_group": "C2/m", "property": "electric field gradients and quadrupole couplings", "method": {"name": "r²SCAN", "program": "dft", "known_error": "In our tests on 74 crystals, none a known magnet or with a U, 83 quadrupole couplings lay typically 10% from the measured ones, but small ones can be far off, and in four salts with nearly degenerate d orbitals Fe's Mössbauer splittings were mostly 1.6 to 3 times too large."}, "notes": ["The gradients are for atoms at rest. Vzz is the tensor's principal value of largest size. A coupling is the size of eQVzz/h, for the isotope's tabulated quadrupole moment Q (Stone, IAEA, INDC(NDS)-0833, 2021). A site's number counts its element's sites in the structure's order.", "The gradients are those of the magnetic state, whose order, uneven filling of the orbitals or slight distortion can give a site a gradient or an asymmetry that the structure's symmetry forbids. Where it makes a site's atoms differ, the largest is given. An NQR line leaves out the hyperfine field of that order, which would split it.", "The remaining notes are on the crystal's structure and ground state.", "r²SCAN can choose the wrong magnetic order, or give one to a crystal that really has none."], "caution": "Some of these results are doubtful; see the notes after them.", "structure": {"cell": {"a": 14.194, "b": 3.839, "c": 6.692, "beta": 117.64}, "sites": [["Mn", "2a", 0, 0, 0], ["Sc", "4i", 0.2634, 0, 0.2758], ["Se", "4i", 0.1221, 0, 0.4443], ["Se", "4i", 0.3684, 0, 0.0244]], "relaxed_in": "r²SCAN", "starting_structure": "a calculated one from the Alexandria database"}, "values": {"sites": {"Mn": {"Vzz_1e21_V_per_m2": -1.67, "asymmetry": 0.48, "isotope": "55Mn", "quadrupole_coupling_size_MHz": 13.3, "highest_NQR_line_MHz": 3.83}, "Sc": {"Vzz_1e21_V_per_m2": 0.28, "asymmetry": 0.85, "Vzz_axis": "along b", "isotope": "45Sc", "quadrupole_coupling_size_MHz": 1.47, "highest_NQR_line_MHz": 0.291}, "Se1": {"Vzz_1e21_V_per_m2": 5.67, "asymmetry": 0.76}, "Se2": {"Vzz_1e21_V_per_m2": -6.7, "asymmetry": 0.28}}}, "ground_state": {"method": "r²SCAN", "program": "dft", "energy_above_hull_meV_per_atom": 15, "magnetic_order": "antiferromagnetic"}, "notes_on_the_results": {"notes": ["Where the asymmetry is near 1, Vzz's sign and axis say little.", "The remaining notes are on the crystal's structure and ground state.", "The crystal lies 15 meV per atom above another structure of this formula, one from the Materials Project in space group Fd-3m.", "Without a U, the gap in r²SCAN of a compound with moments on an open d shell can be several times too narrow."]}, "run_times": {"this_property": ["r²SCAN single point with electric field gradients (14 atoms, 120 k-points, spin-polarised): 20 s on 16 vCPUs (AMD EPYC)."]}}